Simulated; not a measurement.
{"defect": "a vacancy of O", "place": "2.0 Å from the electrode's outer plane at interface 2", "stack": "amorphous HfO₂ and amorphous SiO₂ between TiN(001) electrodes with 1.7 more O per nm²", "series": ["A vacancy of O, in a stack of amorphous HfO₂ and amorphous SiO₂ between TiN(001) electrodes with 1.7 more O per nm², by its depth"], "model": "The clean cell has 311 atoms and an area of 116 Å², with sides of 10.8 and 10.8 Å. It repeats the electrode and the oxide with no vacuum, so it's a shorted capacitor with two interfaces, whose outer planes of metal are 23.0 Å apart. The amorphous HfO₂ lies at interface 1 and reaches 12.2 Å from it, and the amorphous SiO₂ at interface 2. The electrode is 5 atomic planes of rock-salt TiN(001). It has r²SCAN's lattice. The oxide has 2 O atoms beyond its formula for each interface. So thin a glass lies partly in layers along the electrodes. The clean stack has fields of its own, which a charged defect feels: its bands fall towards the boundary between the oxides from both sides, by about 1.2 eV through the SiO₂. The learned potential PET-MAD melted the oxide and cooled it over 19 ps to its bulk's density, with springs that kept the electrode whole, the silica fully bonded and the layers from mixing. r²SCAN took the lowest of 3 such stacks, tried 56 local disturbances on it (none of the last round lowered it by over 0.06 eV), and relaxed its atoms and period. It is one model, and a real interface has many structures. A barrier comes from a straight line through the oxide's inner potentials, extended towards the metal, though in a glass they can bend. ", "method": "Plane-wave PAW DFT, with waves that fade out about a cutoff of 510 eV and end at 561, a shifted 2×2×1 k-mesh and 0.2 eV of Gaussian smearing, extrapolated to none. The meta-GGA r²SCAN relaxed all the atoms. The screened hybrid HSE06, the meta-GGA LAK and the GGA PBEsol are single points on its structures. Each functional's last run had a search for lower electronic states, and a free spin unless a note says otherwise. A hybrid gives the oxide the widest gap of these, and is the least suited to the metal. The learned potential PET-MAD relaxed 12 starts at this site. r²SCAN relaxed 3 of the resulting forms. Before r²SCAN's lowest form was chosen, another learned potential relaxed 64 distortions of the best so far, and r²SCAN relaxed 3 of the new forms that it gave. The lattice is the clean stack's. Every formation energy includes r²SCAN's step to a 4×4×1 mesh, which is −0.00 eV. The oxide's band edges are its bulk's in the same functional, lined up by the potential at its inner atoms. A glass's lie in the tails of its bands. The cell is neutral, so any charge on the defect comes from the electrodes, whose Fermi level sets it. Every value is for this cell's 8.6 × 10¹³ defects per cm², with no correction to a lone defect. Inside the oxide that density favours smaller charges, lowers a positive defect's levels and raises a negative one's. No value has vibrations or temperature.", "known_errors": "Against 10 measured barriers for electrons, in stacks with stoichiometric interfaces, HSE06 was 1.34 eV off on average (42% of their size), mostly too low. That failed our check, as it did no better between like cases than predicting no change. Against 8 measured barriers for electrons, in stacks with oxidised interfaces, HSE06 was 0.80 eV off on average (25% of their size), mostly too low. That failed our check, as it did no better between like cases than predicting no change. A defect's shift of the barrier had the measured sign in 9 of 9 cases in HSE06, as a median over sites, though 7 of those medians were under 0.1 eV. No formation energy or size of a shift was checked. Where this model's barriers differ from a real gate's, a defect inside the oxide can take another charge there, and its energy differs by about its charge times that. In r²SCAN, doubling the cell's area (at one k-point) lowered the formation energies of charged defects inside the oxide by 0.07 to 0.21 eV in HfO₂ (four cases, averaging 3.5% of their mean size) and by 0.4 to 0.5 eV in SiO₂ (three, 23%). It moved two in amorphous Al₂O₃ by −0.1 and +0.7 eV, the second of which had rebuilt the small cell's glass, and two at an interface by up to 0.06 eV. A harder search, from other random starts, agreed within 0.02 eV in 22 of 23 sampled cases, and lowered one O vacancy in a glass by 1.4 eV (23%). Both used only PET-MAD. Further starts from another learned potential lowered 5 of 50 cases by over 0.1 eV, by a median of 0.4 eV (19%) and up to 4.8, and the method says whether this case had those. No search annealed, so a lower form can still be missed, above all in a glass.", "conventions": "A formation energy exchanges atoms with O₂ molecules. Edges and peaks count from the Fermi level, and the near atoms' places from the defect, with z rising through the oxide from interface 1 to 2. The barrier runs from the Fermi level to the oxide's conduction edge. The bands' shift fades towards a far electrode because the two are shorted. The barrier's shift follows that of the bands back to the nearer interface, and a positive one raises the electrode's effective work function. A peak is one in the density of Kohn–Sham states on the oxide's atoms near the defect, between −5 and +2.8 eV, and isn't a charge transition level. An orbital of both spins that lay wholly on those atoms would count as two states. The energy of moving this site's O atom elsewhere is the vacancy's formation energy plus that of the O in its new place, in a separate cell with r²SCAN's structure, so the two don't interact. A negative scavenging energy means that the electrode's interior would take it. An O that is added at the interface often takes another's site and pushes that one along it or into the oxide, so its energy depends on this model's structure.", "the_site_in_the_clean_stack_in_r²SCAN": [{"atom": "O279", "bonds_angstrom": ["Si 1.61", "Ti 1.83"], "bader_charge": -1.44}], "formation_energy_eV": {"HSE06": 5.55, "LAK": 5.65, "r²SCAN": 5.69, "PBEsol": 5.37}, "scavenging_energies_eV": {"between the electrode's inner atoms": {"HSE06": 7.19, "LAK": 7.38, "r²SCAN": 7.22, "PBEsol": 6.92}, "in a vacancy of N that the electrode already has": {"HSE06": 1.57, "LAK": 1.17, "r²SCAN": 1.11, "PBEsol": 1.12}}, "moving_its_O_to_the_nearer_interface_eV": {"HSE06": 3.16, "LAK": 2.89, "r²SCAN": 3.14, "PBEsol": 3.18}, "electron_barrier_of_the_clean_interface_eV": {"HSE06": 3.0, "LAK": 2.54, "r²SCAN": 2.8, "PBEsol": 2.53}, "shift_of_that_barrier_eV": {"HSE06": 0.2, "LAK": 0.19, "r²SCAN": 0.19, "PBEsol": 0.19}, "agreement_of_the_functionals": {"formation_energy": "the same sign in all, with a spread of 0.32 eV, or 6% of its mean size", "shift_of_the_barrier": "the same sign in all, with a spread of 0.01 eV, or 5% of its mean size"}, "relaxed_structure": {"r²SCAN": {"bonds_angstrom": {"Si283": {"O255": 1.66, "O266": 1.67, "O306": 1.69, "Ti20": 2.87}, "Ti20": {"N9": 2.05, "N17": 2.11, "N8": 2.16, "N16": 2.16, "N38": 2.25, "Si283": 2.87}}, "distances_across_the_vacancy_angstrom": {"Si283–Ti20": {"now": 2.87, "clean": 3.38}}, "new_bonds_between_host_atoms_angstrom": {"Ti20–Si283": 2.87}, "largest_move_of_a_host_atom_angstrom": {"within 5 Å": 0.57, "beyond": 0.13}, "near_atoms_angstrom": {"Si283": [0.36, 0.25, -0.96], "Ti20": [0.06, -0.14, 1.87], "O255": [-0.35, -0.85, -1.98], "O306": [-0.05, 1.75, -1.61], "O266": [1.96, 0.08, -1.4], "N9": [-0.32, 1.86, 2.11], "N17": [-2.0, -0.57, 2.03], "N8": [2.18, 0.26, 2.0], "N16": [0.47, -2.25, 2.03], "O296": [1.7, 2.77, -0.03], "O303": [-1.92, -2.67, 0.09], "Si260": [0.37, 3.15, -0.91], "O310": [2.67, -2.03, 0.01], "Si261": [2.75, -1.32, -1.43], "Ti13": [1.79, 2.35, 1.76], "Si289": [-0.98, -2.16, -2.65], "Ti21": [-2.43, 1.46, 2.18], "N38": [0.09, -0.18, 4.12]}}}, "other_minima_without_the_electronic_search": {"r²SCAN": [{"eV_higher": 0.75}, {"eV_higher": 1.01}, {"eV_higher": 1.29}]}, "electrons": {"HSE06": {"oxide_edges_nearest_the_defect_in_the_clean_stack_eV": {"valence": -4.48, "conduction": 2.99}, "those_edges_as_the_layer_of_defects_shifts_them_eV": {"valence": -4.36, "conduction": 3.11}, "peaks_that_it_adds_in_that_gap": [{"eV": -1.68, "state": "filled", "states_on_the_near_atoms": 1.2, "mostly_on": ["Si283", "O306", "O266"]}], "bader_electrons_gained_by_the_electrode": 0.23, "bader_charges": {"Si283": 2.06, "Ti20": 1.93}, "their_changes_from_the_clean_stack": {"Si283": -1.27, "Ti20": -0.21}, "spin_on_the_near_atoms_muB": 0.0, "shift_of_the_oxide's_bands_eV_by_distance_from_that_interface": {"5 Å": 0.12, "9 Å": 0.08, "12 Å": 0.02, "16 Å": 0.02, "18 Å": 0.01}}, "LAK": {"oxide_edges_nearest_the_defect_in_the_clean_stack_eV": {"valence": -3.68, "conduction": 2.54}, "those_edges_as_the_layer_of_defects_shifts_them_eV": {"valence": -3.57, "conduction": 2.65}, "peaks_that_it_adds_in_that_gap": [{"eV": -1.31, "state": "filled", "states_on_the_near_atoms": 1.2, "mostly_on": ["Si283", "O306", "O266"]}], "bader_electrons_gained_by_the_electrode": 0.22, "bader_charges": {"Si283": 2.06, "Ti20": 1.95}, "their_changes_from_the_clean_stack": {"Si283": -1.31, "Ti20": -0.19}, "spin_on_the_near_atoms_muB": 0.0, "shift_of_the_oxide's_bands_eV_by_distance_from_that_interface": {"5 Å": 0.11, "9 Å": 0.08, "12 Å": 0.02, "16 Å": 0.02, "18 Å": 0.01}}, "r²SCAN": {"oxide_edges_nearest_the_defect_in_the_clean_stack_eV": {"valence": -3.56, "conduction": 2.8}, "those_edges_as_the_layer_of_defects_shifts_them_eV": {"valence": -3.45, "conduction": 2.91}, "peaks_that_it_adds_in_that_gap": [{"eV": -1.16, "state": "filled", "states_on_the_near_atoms": 1.2, "mostly_on": ["Si283", "O306", "O266"]}], "bader_electrons_gained_by_the_electrode": 0.22, "bader_charges": {"Si283": 2.07, "Ti20": 1.88}, "their_changes_from_the_clean_stack": {"Si283": -1.28, "Ti20": -0.2}, "spin_on_the_near_atoms_muB": 0.0, "shift_of_the_oxide's_bands_eV_by_distance_from_that_interface": {"5 Å": 0.11, "9 Å": 0.07, "12 Å": 0.02, "16 Å": 0.02, "18 Å": 0.01}}, "PBEsol": {"oxide_edges_nearest_the_defect_in_the_clean_stack_eV": {"valence": -3.11, "conduction": 2.52}, "those_edges_as_the_layer_of_defects_shifts_them_eV": {"valence": -2.99, "conduction": 2.64}, "peaks_that_it_adds_in_that_gap": [{"eV": -0.89, "state": "filled", "states_on_the_near_atoms": 1.2, "mostly_on": ["Si283", "O306", "O266", "O255"]}], "bader_electrons_gained_by_the_electrode": 0.23, "bader_charges": {"Si283": 2.04, "Ti20": 1.76}, "their_changes_from_the_clean_stack": {"Si283": -1.22, "Ti20": -0.21}, "spin_on_the_near_atoms_muB": 0.0, "shift_of_the_oxide's_bands_eV_by_distance_from_that_interface": {"5 Å": 0.12, "9 Å": 0.08, "12 Å": 0.03, "16 Å": 0.02, "18 Å": 0.01}}}, "run_times": ["search of the defect's forms with the learned potential PET-MAD, 5 runs (310 to 312 atoms): 145 to 648 s each on 16 vCPUs (AMD EPYC, Intel Xeon).", "relaxation with r²SCAN, 22 runs (310 to 312 atoms): 142 to 953 s each on 16 vCPUs (AMD EPYC).", "single point with r²SCAN, 12 runs (310 to 312 atoms): 464 to 1,426 s each on 32 vCPUs (AMD EPYC).", "relaxations with a learned potential, and not DFT, 5 runs (310 to 312 atoms): 9 to 16 s each on one shared H100.", "single point with HSE06, 2 runs (311 atoms): 339 to 355 s each on one H100.", "single point with HSE06, 4 runs (310 to 312 atoms): 290 to 483 s each on one H200.", "single point with LAK, 6 runs (310 to 312 atoms): 738 to 1,534 s each on 32 vCPUs (AMD EPYC, Intel Xeon).", "single point with PBEsol, 6 runs (310 to 312 atoms): 500 to 1,043 s each on 32 vCPUs (AMD EPYC).", "survey of an interstitial's places with the learned potential PET-MAD, 2 runs (312 atoms): 137 to 144 s each on 16 vCPUs (AMD EPYC)."]}